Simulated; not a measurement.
{"material": "amorphous SiO₂/largely crystalline HfO₂ with an oxide layer of 75% Ca and 25% Sc", "family": "dipole layers between amorphous silica and largely crystalline hafnia", "design": {"dopant": "Ca", "codopant": "Sc", "share": 25}, "added_cations_1e14_per_cm2": {"Ca": 5.44, "Sc": 1.81}, "method": "Learned potentials made this structure. NEP89 quenched the two films, and PET-MAD relaxed them, and then, with every mass set to 25 u, melted the middle of the stack at 5000 K, held it at 3200 K for 4.5 ps, cooled it to 1400 K in 9 ps and then to 100 K, and relaxed it. r²SCAN in our DFT code at 500 eV (PAW, Γ point, dipole correction) then relaxed it for up to 12 steps, towards 0.12 eV/Å. Atoms tagged 0 stayed where the potentials put them, and those tagged 2 moved as one body. The undoped stacks' and crystalline oxides' values were calculated beforehand in our DFT code, with the same PAW files. A threshold shift is the vacuum step of a blank, which is the same stack with a layer of HfO₂, less this stack's.", "check_against_measurements": {"summary": "This method missed its check against measured shifts twice. At first, against the stack with no layer, only three of La, Al, Y, Mg and Sc had the right sign, where four were asked. The blank was brought in after that, and Ti, Ta, Sr and three lanthanides were tried, the last with Y standing in for them in the melt. Differences between layers were then 0.32 V off (root mean square), where 0.25 was allowed and predicting no change gives 0.44. Against the blank, ten of the 11 shifts were too negative, and two of the three measured as positive weren't reproduced. The most negative shift was about twice the largest reported for it, and for the four new elements with negative measured shifts, differences were no better than predicting none. So the check supports a large change's direction, and not its size. Most measured doses are unknown, and two values are inferred from abstracts. The other elements, and the gap, thickness and energy, are unchecked.", "properties": {"threshold shift": {"bar": "missed, with differences between layers 0.32 V off, where 0.25 was allowed and predicting no change gives 0.44, and two of three measured positive shifts not reproduced", "least_change_taken_as_resolved": "0.75 V"}}}, "limits": "There is no silicon channel, gate metal or fixed charge, and the layer was put at the interface by hand. The potentials have no explicit long-range electrostatics. PET-MAD's energies favour large dipoles more than r²SCAN's do, so it probably exaggerates differences between layers. The slab's free faces can set its gap. The melt's height is fixed by an assumed volume for each oxide, which the added thickness mostly repeats.", "zero_of_the_shifts": "The blank only adds HfO₂ to HfO₂, which should shift nothing, yet its vacuum step lies 0.26 ± 0.05 V from that of the stack with no layer, for an unknown cause. So the zero of these shifts is unsure by about that much, and those from the blank were mostly more negative than the measured ones.", "cells": 128, "threshold_shift_V": {"mean": -0.64, "standard_error": 0.078}, "added_thickness_angstrom": {"mean": 2.068, "standard_error": 0.024}, "slab_gap_r2SCAN_plus_HSE06_opening_eV": {"mean": 4.88, "standard_error": 0.051}, "energy_per_cation_from_crystalline_oxide_eV": {"mean": -0.43, "standard_error": 0.031}, "single_cells_shifts_V": [0.28, -1.37, -1.22, -0.59, -2.07, 0.52, -1.18, 0.22, 0.32, -0.87, 0.98, -0.22, -2.69, -1.38, 0.33, -1.08, -1.22, -0.68, -1.23, -0.58, -0.99, -1.3, -1.28, -1.18, -0.66, 0.01, -0.59, -1.03, 0.77, -0.87, -1.32, -1.27, -1.02, -0.83, -0.1, -0.84, -0.3, 0.12, -0.9, -1.03, -0.71, 0.15, -1.47, -1.71, -1.54, 0.85, 1.12, -1.45, -0.48, -0.02, -0.06, -0.43, -1.72, -0.01, -0.1, -0.21, -0.42, -0.46, -1.34, -0.92, 1.05, 0.13, -0.25, 1.12, -0.04, -1.09, -0.84, -1.59, 0.13, -0.45, -1.03, -0.52, 0.26, -0.71, -1.84, -2.15, -2.0, -2.28, -1.56, -0.77, -1.85, -0.1, -0.48, -0.49, -0.2, -1.31, -1.06, -0.28, -1.17, -0.07, -0.62, -0.55, 0.52, 0.74, 0.36, 0.74, 0.03, 0.48, -4.37, -1.39, -1.39, -2.63, 0.19, -1.24, -0.07, -1.56, -0.29, -0.88, 0.15, 0.07, 0.23, -1.11, -0.4, -1.56, 0.94, 0.07, -0.51, -1.71, -0.95, 0.22, 0.19, -0.17, -0.74, -1.61, -0.27, -1.38, 0.39, -1.19], "report": "Means over 128 cells, each ± its standard error. Learned potentials melted, quenched and relaxed them, and r²SCAN relaxed their middles further.\nThreshold shift from the blank: −0.64 ± 0.08 V. Single cells scatter by 0.88 V, with quartiles of −1.23, −0.61 and −0.01 V.\nThat is a dipole of −0.23 ± 0.03 D for each added cation, counted positive where the hafnia's side is positive.\nFrom the stack with no layer, the shift would be −0.38 ± 0.08 V. The check against measurements didn't settle which zero is better.\nFormal ionic charges on the same atoms, with no electronic screening, would give −0.47 ± 0.33 V from the blank.\nIn 4 of the cells, HSE06 at fixed atoms moves the shift by −0.01 ± 0.02 V. That isn't included.\nNo measured shift was compared for Ca.\nMeasured with Sc alone, in other stacks: −0.05 V for a whole film of its oxide, with fixed charge taken out (Adachi et al., ECS Transactions 11(4), 157, 2007).\nCa: effective coordination number 4.7, with Ca–O bonds of 2.34 Å. Of its oxygens, 56% also bind Si and 55% Hf. Its depths have a standard deviation of 2.1 Å.\nSc: effective coordination number 4.7, with Sc–O bonds of 2.06 Å. Of its oxygens, 43% also bind Si and 60% Hf. Its depths have a standard deviation of 1.9 Å.\nAgainst the stack with no layer, Si–O–Si bridges change by −2.5 ± 0.2 a cell, and oxygens on just one Si by +5.1 ± 0.3. Against the blank, whose HfO₂ itself opens about two bridges, they change by −0.5 ± 0.2 and +1.0 ± 0.3.\nThickness added to the stack with no layer: +2.07 ± 0.02 Å. The melt was held 2.09 Å taller, by an assumed 28.8 Å³ for each added cation with its oxygen, so this thickness mostly repeats an input.\nGap of the whole slab: 4.88 ± 0.05 eV, against 5.09 in the blank. It is r²SCAN's mean of 3.85 eV, plus the 1.03 eV that HSE06 adds in 4 of the cells.\nIn r²SCAN the highest filled state lies 94% on O, with 27% in the two unmelted outer layers. In r²SCAN the lowest empty state lies 48% on O, 35% on Hf, 8% on Si, with 58% in the two unmelted outer layers. A state's shares are as our DFT code divides it among the atoms, and another division would give other shares.\nEnergy to take in a cation from CaO (space group 225, relaxed in r²SCAN in VASP) and Sc₂O₃ (space group 206, relaxed in r²SCAN in VASP): −0.43 ± 0.03 eV. It includes what the fast quench leaves in the glass.\nr²SCAN's root mean square force on the melted atoms was 0.20 eV/Å before it relaxed them. The largest force left in a cell has a median of 0.10 eV/Å, and is at most 1.50.", "run_times": ["melt and quench of 2 cells with the learned potential PET-MAD, 64 runs (161 atoms): 2,062 to 7,058 s each on 4 vCPUs (AMD EPYC, Intel Xeon).", "r²SCAN relaxation in our DFT code, 128 runs (161 atoms): 92 to 856 s each on 16 vCPUs (AMD EPYC, Intel Xeon).", "HSE06 single point in our DFT code, 4 runs (161 atoms): 427 to 442 s each on 16 vCPUs (AMD EPYC)."]}